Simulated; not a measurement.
{"formula": "VFeRh2", "space_group": "I4/mmm", "property": "relaxed structure and formation energy", "method": {"name": "r²SCAN", "program": "dft", "known_error": "On magnetic metals in our tests, it missed measured formation enthalpies by 0.08 eV per atom and volumes by 2% on average. Its competing phases and elements may have used any of our builds. Put on one zero, their energies agreed within 0.13 meV per atom in nine of ten, but about one magnetic run in fifty ended in another state."}, "notes": ["A learned potential took the relaxation's first steps, and DFT finished it. No distortion of lower symmetry was looked for, except any that an order of spins or orbitals brings, so the crystal may be unstable against one.", "The hull is built from a list of measured and predicted phases of these elements, in the same method. Most of those were relaxed by a learned potential and then loosely by DFT, which in a few left the potential's cell as it was.", "In our tests the cohesive energies of 22 transition metals missed by 0.4 eV per atom on average, and a compound carries its elements' errors in proportion.", "The states at the Fermi level are averaged over about 0.1 eV.", "The formation energy is relative to bcc V, ferromagnetic bcc Fe and fcc Rh.", "Our list of phases has no other structure of this formula, so none was compared.", "r²SCAN puts the magnetic metals Cr, Fe and Co too low in energy beside many of their compounds, so one that has been made can seem unstable, most of all where that element is among its competing phases. In our tests, the formation energies of CoSb, Co₂P, Zr₂Co, HfCo₂, FeGe, FeSi and Cr₃Si lay about 0.1 to 0.2 eV per atom above measured ones, but those of Pt's alloys with Cr or Fe (CrPt₃, FePt, FePt₃ and Fe₃Pt) lay about as far below.", "r²SCAN can give a metal moments that are too large, or that the real one lacks, and can choose the wrong order."], "values": {"formation_energy_eV_per_atom": -0.325, "energy_above_hull_meV_per_atom": 21, "cohesive_energy_eV_per_atom": 5.38, "band_gap_eV": 0.0, "states_at_fermi_level_per_eV_per_atom": 0.82, "unenhanced_sommerfeld_coefficient_mJ_per_K2_per_mol_of_atoms": 1.94, "density_g_per_cm3": 9.78, "volume_Å3_per_atom": 13.26, "magnetic_order": "antiferromagnetic", "kind_of_order_is_decided_in_this_method": true, "net_moment_μB_per_formula_unit": 0.0, "dimensions_of_bonding": 3, "is_polar": false, "nearest_neighbours_Å": {"Fe–Rh": 2.62, "V–Rh": 2.62}, "neighbours": {"V": "8 Rh at 2.62 Å and 4 Fe at 2.74 Å [cuboctahedron]", "Fe": "8 Rh at 2.62 Å and 4 V at 2.74 Å [cuboctahedron]", "Rh": "4 V at 2.62 Å, 4 Fe at 2.62 Å and 4 Rh at 2.74 Å [cuboctahedron]"}, "shortest_distances_of_other_pairs_Å": {"V–V": 3.88, "Fe–Fe": 3.88}, "lowest_mixture_of_other_formulas": [{"formula": "Fe5Rh3", "space_group": "Cmmm", "share_of_atoms": 0.4, "formation_energy_eV_per_atom": -0.212, "structure_is_from": "Alexandria"}, {"formula": "VRh", "space_group": "Cmmm", "share_of_atoms": 0.4, "formation_energy_eV_per_atom": -0.442, "structure_is_from": "the Materials Project"}, {"formula": "VRh3", "space_group": "P6_3/mmc", "share_of_atoms": 0.2, "formation_energy_eV_per_atom": -0.424, "structure_is_from": "the Materials Project"}], "energy_above_that_mixture_meV_per_atom": 21}, "structure": {"cell": {"a": 3.881, "c": 7.046}, "sites": [["V", "2a", 0, 0, 0], ["Fe", "2b", 0, 0, 0.5], ["Rh", "4d", 0, 0.5, 0.25]], "relaxed_in": "r²SCAN", "before_relaxation": {"source": "a calculated one from the Alexandria database", "space_group": "I4/mmm", "cell": {"a": 3.863, "c": 7.192}, "sites": [["V", "2a", 0, 0, 0], ["Fe", "2b", 0, 0, 0.5], ["Rh", "4d", 0, 0.5, 0.25]]}}, "notes_on_the_results": {"notes": ["The VRh₃ in the mixture lies 9 meV per atom below a measured form, which is in space group Pm-3m (COD 1523066)."]}, "run_times": {"relaxation_and_ground_state": ["The learned potential PET-OMat, first guess at the structure, which DFT may not use (4 atoms): 9 s on 4 vCPUs (AMD EPYC).", "r²SCAN single point (4 atoms, 200 k-points, spin-polarised): 19 s on 4 vCPUs (Intel Xeon).", "r²SCAN relaxation (4 atoms, 800 k-points, spin-polarised, 6 steps): 15 s on 4 vCPUs (Intel Xeon).", "r²SCAN relaxation, 2 runs (spin-polarised): 21 s (4 atoms, 3,888 k-points, 5 steps) and 22 s (8 atoms, 1,944 k-points, 4 steps) on 16 vCPUs (Intel Xeon).", "r²SCAN single point, 11 runs (light settings): from 8 s (4 atoms, 600 k-points) to 44 s (16 atoms, 200 k-points, spin-polarised) on 4 vCPUs (Intel Xeon), summing to 3.5 min.", "r²SCAN single point, 2 runs (spin-polarised): 7 s (16 atoms, 256 k-points, light settings) and 27 s (8 atoms, 1,944 k-points) on 16 vCPUs.", "r²SCAN single point with band energies (8 atoms, 1,944 k-points, bands at 205 k-points, spin-polarised): 22 s on 16 vCPUs (Intel Xeon).", "Together these used 43 vCPU-minutes."]}}